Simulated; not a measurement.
{"formula": "LaCo5", "space_group": "P6/mmm", "property": "surface energy and work function", "of": {"face": "(1 0 -1 1)", "terminations": ["Co, with Co at 0.48 Å and LaCo2 at 1.46 Å beneath it as cut", "Co, with LaCo2 at 0.97 Å beneath it as cut"]}, "method": {"name": "r²SCAN on a slab", "program": "dft", "known_error": "In our r²SCAN tests on four faces of Fe and Ni, work functions were 0.25 to 1.0 eV too low, and Fe's mean surface energy matched measurement; other magnets' are untested."}, "notes": ["The slab was started in the crystal's magnetic order, and no other was tried at the face.", "The surface stress is rough: in our test on one face of a metal, it went from 0.8 to 1.9 N/m with the mesh and the thickness.", "The moments are sizes, for each element's outermost atoms, however deep those lie. Each is within a sphere whose radius is about 0.4 of its atom's shortest bond, so a change in that bond at the face changes the value by that alone.", "The cut breaks 33.1 Co–Co (2.43 to 2.97 Å), 26.5 La–Co (2.97 to 3.21 Å) and 3.3 La–La (3.84 Å) bonds per nm², for the two new faces together.", "The slab's two sides differ, so its energy and stress are their means, and any pair of numbers is in the order of the terminations.", "The slab is bare and stoichiometric. A learned potential (PET-OMat) chose its cut and starting positions, from which r²SCAN relaxed it, with its middle held. A reconstruction may have been missed, and no other thickness was tried.", "The remaining notes are on the crystal's structure and ground state.", "A real form can lie above another if it is made at high pressure or temperature. DFT can also misrank two forms, as r²SCAN puts rutile above anatase, and hcp Co above bcc.", "r²SCAN puts the magnetic metals Cr, Fe and Co too low in energy beside many of their compounds, so one that has been made can seem unstable, most of all where that element is among its competing phases.", "r²SCAN can give a metal moments that are too large, or that the real one lacks, and can choose the wrong order."], "caution": "Some of these results are doubtful; see the notes after them.", "structure": {"cell": {"a": 5.142, "c": 3.844}, "sites": [["La", "1a", 0, 0, 0], ["Co", "2c", "1/3", "2/3", 0], ["Co", "3g", 0.5, 0, 0.5]], "relaxed_in": "r²SCAN", "starting_structure": "a measured one from the Crystallography Open Database", "slab": {"atoms": 24, "thickness_A": 11.6, "surface_cell": {"a": 5.14, "b": 6.42, "gamma": 66.4}}}, "values": {"mean_surface_energy_J_per_m2": 1.76, "work_function_eV": [3.89, 3.55], "mean_tensile_surface_stress_averaged_over_directions_N_per_m": 1.7, "outer_atoms_move_out_from_slab_middle_A": [{"Co": -0.19}, {"Co": -0.29}], "moment_within_spheres_of_topmost_atoms_μB": [{"Co": 2.04}, {"Co": 1.85}], "their_moment_within_spheres_in_the_crystal_μB": [{"Co": 1.83}, {"Co": 1.85}]}, "ground_state": {"method": "r²SCAN", "program": "dft", "energy_above_hull_meV_per_atom": 80, "magnetic_order": "ferromagnetic"}, "notes_on_the_results": {"notes": ["Those differ slightly, which adds to the error of any difference between the runs, and can by itself fail a check.", "Another cut of this face gives 1.74 J/m².", "The remaining notes are on the crystal's structure and ground state.", "The search of magnetic orders also led to another form, with space group Cmmm and 14.74 Å³ per atom, which is 14 meV per atom lower.", "Another structure of this formula, one from the Materials Project in space group Imma, lies 15 meV per atom below the crystal."]}, "run_times": {"this_property": ["The learned potential PET-OMat, first guess at the structure, which DFT may not use (6 atoms): 7 s on 4 vCPUs (AMD EPYC).", "The learned potential PET-OMat, screening and relaxations of candidate slabs, 3 runs (at most 96 atoms): from 65 s (1 face) to 6.3 min (12 faces) on 16 vCPUs (AMD EPYC), summing to 9.1 min.", "r²SCAN relaxation in a fixed cell, 3 runs (spin-polarised, cell with vacuum): from 85 s (18 atoms, 80 k-points, 6 steps) to 9.6 min (48 atoms, 24 k-points, 9 steps) on 16 vCPUs (AMD EPYC), summing to 14 min.", "r²SCAN single point, 5 runs (spin-polarised): from 70 s (6 atoms, 2,783 k-points) to 7.2 min (48 atoms, 54 k-points, cell with vacuum) on 16 vCPUs (AMD EPYC), summing to 15 min.", "r²SCAN single point (6 atoms, 2,475 k-points, spin-polarised): 3.1 min on 4 vCPUs (AMD EPYC).", "r²SCAN relaxation in a fixed cell (18 atoms, 64 k-points, spin-polarised, cell with vacuum, 4 steps): 3.6 min on 16 vCPUs (AMD EPYC).", "r²SCAN single point (18 atoms, 121 k-points, spin-polarised, cell with vacuum): 1.8 min on 16 vCPUs (AMD EPYC).", "r²SCAN single point (6 atoms, 2,057 k-points, spin-polarised): 73 s on 4 vCPUs (AMD EPYC).", "Together these used 12 vCPU-hours.", "These runs were for 4 cuts of its faces together."]}}